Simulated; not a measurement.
{"formula": "KTlIn2Cl4", "space_group": "P2/m", "property": "spin–orbit splittings at the band edges", "method": {"name": "r²SCAN with spin–orbit coupling", "program": "dft", "known_error": "In our tests on 11 semiconductors with no atom heavier than tellurium, r²SCAN's split-off energies were typically 5% under the measured ones (in Carrier and Wei, arXiv:cond-mat/0403409), while its gaps are usually too narrow, and its spin splittings have had only one test against measurement (Sakano et al., arXiv:1205.3005)."}, "notes": ["The bands, and so the gap, were made self-consistent with spin–orbit coupling, with no atom moved.", "The crystal has an inversion, which with time reversal keeps every level twofold, so no band's spins are split.", "Coordinates of k are in the reciprocal axes of the conventional cell.", "The remaining notes are on the crystal's structure and ground state.", "Without spin–orbit coupling, the gap in r²SCAN+rVV10 of a halide of Tl or Pb is typically about 10% too narrow.", "With spin–orbit coupling a gap in r²SCAN+rVV10 is usually too narrow, so it needn't be nearer the real one than the gap without."], "structure": {"cell": {"a": 7.739, "b": 4.439, "c": 7.764, "beta": 109.13}, "sites": [["K", "1a", 0, 0, 0], ["Tl", "1e", 0.5, 0.5, 0], ["In", "1f", 0, 0.5, 0.5], ["In", "1g", 0.5, 0, 0.5], ["Cl", "2m", 0.2446, 0, 0.7523], ["Cl", "2n", 0.2424, 0.5, 0.2441]], "relaxed_in": "r²SCAN+rVV10", "starting_structure": "a calculated one from the Alexandria database"}, "values": {"r²SCAN_gap_without_the_coupling_eV": 2.12, "r²SCAN_gap_with_the_coupling_eV": 1.97, "valence_top_at": "zone-boundary point k = (0.5, 0.5, −0.5)", "conduction_bottom_at": "zone-boundary point k = (0.5, 0.5, −0.5)", "valence_spin_splitting_meV": 0, "valence_spin_splitting_coefficient_α_eV_Å": 0, "conduction_spin_splitting_meV": 0, "conduction_spin_splitting_coefficient_α_eV_Å": 0}, "ground_state": {"method": "r²SCAN+rVV10", "program": "dft", "energy_above_hull_meV_per_atom": 86, "magnetic_order": "none"}, "notes_on_the_results": {"notes": ["Without the coupling, neither edge is a threefold level that lies clear of the other bands, so no split-off energy is given."]}, "run_times": {"this_property": ["r²SCAN single point, 2 runs (8 atoms): 8 s (36 k-points) and 16 s (144 k-points) on 4 vCPUs (Intel Xeon).", "r²SCAN single point with band energies, 2 runs (8 atoms, 36 k-points): 13 s (bands at 30 k-points) and 19 s (bands at 94 k-points) on 4 vCPUs (Intel Xeon).", "r²SCAN+SOC single point with band energies (8 atoms, 36 k-points, with a search for the band edges over many further k-points): 13 s on 16 vCPUs (Intel Xeon).", "Together these used 7.2 vCPU-minutes."]}}